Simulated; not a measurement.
{"step": "Pt(CH3)(CO)2* → Pt(CO)2* + CH3*", "face": "Pt(111)", "about": "Part of a network of reactions for the thermal atomic layer deposition of Pt on itself. The slab was cut from the crystal at rev-vdW-DF2's lattice (a = 3.954 Å), and is 6.8 Å thick, with its lowest 50% of atoms held. In rev-vdW-DF2's tests of this slab with Cl, CO and an adatom, a finer k-mesh than the energies' moved an energy of adsorption by up to 0.02 eV (1.5%), a wider cell (where the site was the same) by 0.03 eV (1.7%), and more held layers by 0.04 eV (2.7%), where the percentages are of those energies' mean size.", "method": "Plane-wave PAW DFT in our DFT code. rev-vdW-DF2 made the structures and vibrations, from starts that learned potentials proposed, and r²SCAN+rVV10, optB88-vdW and RPBE are single points on those structures. optB88-vdW is close kin to rev-vdW-DF2, so their agreement shows little, and RPBE has no dispersion, so it binds large fragments too weakly. A star marks what is adsorbed. Each fragment is alone in its cell on a clean face, where a film that grows is crowded and rough. Energies are electronic, with no zero-point energy unless they say so. The slab is Pt76, with its lowest 38 atoms held, in a cell of 1.29 nm² by 25 Å, with a dipole correction. Its k-mesh is 2×2 shifted for structures and 3×3 shifted for energies, which are extrapolated from a Gaussian smearing of 0.2 eV. Each energy had a search for lower electronic states. rev-vdW-DF2's also tested for a magnet, and the other methods have spin only where it found one. Wavenumbers are with the slab held still, so by the reduced mass the stretch of a bond to one of its atoms is too low, by up to about half where that atom is much the lighter. Reactants and products are each at their lowest found, and apart, from runs that aren't among those timed here. Atoms count as bonded within 1.22 times the sum of their covalent radii plus 0.1 Å, and hollows of different stacking aren't told apart.", "search": "The learned potential PET-MAD began 18 scans and 40 guesses with the bonds half made, and refined the lowest, which it also tried at 24 other places. Another learned potential climbed from 32 copies of the lowest tops. DFT tried 2 of the lowest paths, and a lower one may exist. Moves between sites and conformers are taken to be faster than the step. One calculator jumped between all these structures, which is the likely cause of any warning on its trajectory's energy.", "known_errors": ["Against 15 barriers of small molecules on Ru, Rh, Ir and NiAl, derived from measurements (three are those of functionals that match molecular beams, one of them RPBE), the mean absolute error was 0.41 eV (46% of the mean size) in rev-vdW-DF2, 0.50 (55%) in r²SCAN+rVV10, 0.35 (39%) in optB88-vdW and 0.16 (18%) in RPBE. On average rev-vdW-DF2 put the 7 from the gas 0.56 eV (77%) too low, the 5 splittings on the surface 0.29 eV (31%) too low and the 3 recombinations 0.28 eV (22%) too high. In rev-vdW-DF2, 29 differences between them of over 0.2 eV (0.87 on average) were 58% off, and 86% had the right sign. So rev-vdW-DF2 missed our pass mark (0.2 eV and 25%, with differences under 50% off and 85% right in sign). RPBE met it. Trends between faces are barely tested. No measured case had a halogen, a precursor or a large ligand, or was on Mo or a silicide.", "In all 26 whole reactions that were checked against tabulated enthalpies (of metal halides, carbonyls and RuO₄), all four methods put the way from the gaseous precursor to the film too far uphill, by a mean 1.6 to 1.9 eV a molecule (47% to 57% of the mean size). Their spread doesn't show this error, and how it's shared among the steps is unknown.", "A random 162 steps were searched again on PET-MAD alone, about three times as hard and from another seed. In rev-vdW-DF2 its top was over 0.1 eV lower (about 14% of a typical barrier) in 24, and that much higher in 11. Only 10 of the lower ones were converged saddles that lead to the products, and those were at most 0.5 eV lower.", "As a test of the program alone, VASP made r²SCAN+rVV10 single points on the same structures for 1099 steps of smaller fragments without spin. Its barriers differed from our DFT code's by a mean 0.004 eV (0.6% of their mean size), and by at most 0.03."], "outcome": "The top is a saddle that was converged on DFT's forces, with a negative curvature along its mode. DFT relaxations from its two sides gave the structures before and after it. Those could stop at 0.05 eV/Å, so either may be a shelf and no true minimum. The Pt–C distance is already 2.54 Å in the minimum before this saddle, which is past what counts as a bond. ", "top_above_the_reactants_eV": {"r²SCAN+rVV10": 0.53, "optB88-vdW": 0.43, "RPBE": 0.42}, "reaction_energy_eV": {"rev-vdW-DF2": -0.15, "r²SCAN+rVV10": -0.09, "optB88-vdW": -0.22, "RPBE": -0.39, "range": "0.30 eV, 141% of their mean size (0.13 eV without RPBE)", "signs": "agree"}, "rates": {"about": "By transition-state theory, at kT/h over the highest in free energy of the top and the two sides, with no tunnelling, diffusion or count of equivalent paths. Where two fragments meet, a constant is per site, and is to be multiplied by both coverages. The adsorbate's atoms vibrate harmonically on a rigid slab, with imaginary modes and those under 50 cm⁻¹ raised to that, which understates the entropy of what is loosely bound.", "°C": [200, 300, 400], "forward": {"rev-vdW-DF2_zero_point_change_to_the_top_eV": 0.0, "rev-vdW-DF2_prefactor_over_the_top_at_300_°C_per_s": "1.6e+13", "log10_rate_constant_per_s": {"rev-vdW-DF2": [8.0, 8.9, 9.6], "r²SCAN+rVV10": [7.6, 8.6, 9.3], "optB88-vdW": [8.6, 9.4, 10.0], "RPBE": [8.8, 9.6, 10.1], "range": [1.2, 1.0, 0.8], "range_without_RPBE": [1.0, 0.8, 0.7]}}, "backward": {"rev-vdW-DF2_zero_point_change_to_the_top_eV": -0.02, "rev-vdW-DF2_prefactor_over_the_top_at_300_°C_per_s": "6.1e+11", "log10_rate_constant_per_s": {"rev-vdW-DF2": [5.1, 6.3, 7.1], "r²SCAN+rVV10": [5.4, 6.5, 7.3], "optB88-vdW": [4.9, 6.1, 7.0], "RPBE": [3.3, 4.8, 5.8], "range": [2.1, 1.7, 1.5], "range_without_RPBE": [0.5, 0.4, 0.3]}}}, "in_rev-vdW-DF2": {"apart": {"Pt(CH3)(CO)2*": "Pt to 3 Pt; C to 1 Pt; C to 3 Pt", "Pt(CO)2*": "Pt to 3 Pt; C to 1 Pt", "CH3*": "C to 1 Pt"}, "along_the_path": {"before": {"eV_against_the_top_on_the_structures_mesh": -0.02, "parting_Pt1–C2_Å": 2.54, "bonded": "Pt to 3 Pt; C to 1 Pt (×2)"}, "top": {"eV_against_the_top_on_the_structures_mesh": 0.0, "parting_Pt1–C2_Å": 2.73, "bonded": "Pt to 3 Pt; C to 1 Pt (×2)"}, "after": {"eV_against_the_top_on_the_structures_mesh": -0.02, "parting_Pt1–C2_Å": 2.82, "bonded": "Pt to 3 Pt; C to 1 Pt (×2)"}}, "at_the_top": {"bonds_to_the_slab_Å": {"Pt1–Pt(s)": [2.6, 2.69, 2.91], "C2–Pt(s)": [2.11], "C8–Pt(s)": [1.95]}, "own_bonds_Å": {"C2–H3": 1.11, "C2–H4": 1.1, "C2–H5": 1.1, "Pt1–C6": 1.87, "C6–O7": 1.15, "Pt1–C8": 2.1, "C8–O9": 1.17}, "bader_charge_e": 0.09, "bader_charges_e": {"Pt1": 0.26, "C2": -0.12, "H3": 0.03, "H4": 0.04, "H5": 0.04, "C6": 1.03, "O7": -1.08, "C8": 0.95, "O9": -1.06}, "work_function_eV": {"clean": 5.95, "with_it": 5.59}, "d_band_centre_of_the_bonded_atoms_when_clean_eV": -2.18, "largest_move_of_a_slab_atom_Å": 0.36, "wavenumbers_cm-1": "95i 34 44 46 61 80 110 116 183 223 353 389 405 423 458 481 499 699 770 1177 1351 1386 1851 2043 2858 2928 3027", "structure_Å": "Pt1 0.00 0.00 2.18; C2 -1.86 -2.00 2.27; H3 -0.98 -2.05 2.94; H4 -2.29 -3.02 2.26; H5 -2.61 -1.29 2.64; C6 1.13 0.59 3.56; O7 1.86 0.97 4.35; C8 -1.41 1.55 2.15; O9 -1.85 2.10 3.09; Pt(s) -1.27 -1.46 0.32; Pt(s) -1.53 1.48 0.21; Pt(s) 1.23 0.42 -0.07"}}, "doubts": ["Some of these results are doubtful; see the notes after them."], "notes_on_the_results": {"doubts": ["Pt(CH3)(CO)2* has a ligand that touches its Pt only by another atom than the usual C, which is 2.75 Å away."]}, "run_times": ["a search for a fragment's poses with the learned potential PET-MAD (85 atoms): 900 s on 16 vCPUs (AMD EPYC).", "a search for a step's saddles with the learned potential PET-MAD (85 atoms): 766 s on 16 vCPUs (AMD EPYC).", "rev-vdW-DF2 search for a saddle and its ends in our DFT code, with the learned potential PET-MAD choosing the steps, 3 runs (85 atoms): 925 to 6,711 s each on 16 vCPUs (Intel Xeon).", "rev-vdW-DF2 relaxation of a slab in our DFT code (76 atoms): 85 s on 16 vCPUs (Intel Xeon).", "rev-vdW-DF2 single point on a slab in our DFT code, with a search for lower electronic states, 3 runs (76 to 85 atoms): 26 to 993 s each on 16 vCPUs (AMD EPYC, Intel Xeon).", "r²SCAN+rVV10 single point on a slab in our DFT code, with a search for lower electronic states, 2 runs (76 to 85 atoms): 201 to 852 s each on 16 vCPUs (AMD EPYC, Intel Xeon).", "optB88-vdW single point on a slab in our DFT code, with a search for lower electronic states, 2 runs (76 to 85 atoms): 100 to 106 s each on 16 vCPUs (AMD EPYC).", "RPBE single point on a slab in our DFT code, with a search for lower electronic states, 2 runs (76 to 85 atoms): 88 to 145 s each on 16 vCPUs (Intel Xeon).", "searches for saddles and their ends with a learned potential, and not DFT (85 atoms): 27 s on one shared H100.", "rev-vdW-DF2 force constants of an adsorbate by finite differences in our DFT code, 2 runs (85 atoms): 777 to 891 s each on 16 vCPUs (AMD EPYC)."]}